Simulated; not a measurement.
{"formula": "Ag2PdP2O7", "space_group": "C2/c", "property": "relaxed structure and formation energy", "method": {"name": "r²SCAN", "program": "dft", "known_error": "On oxides and halides in our tests, it missed measured formation enthalpies by 0.07 eV per atom and volumes by 1% on average. Its competing phases and elements may have used one too. Put on one zero, their energies agreed within 0.13 meV per atom in nine of ten, but about one magnetic run in fifty ended in another state."}, "notes": ["A learned potential took the relaxation's first steps, and DFT finished it. No distortion of lower symmetry was looked for, except any that an order of spins or orbitals brings, so the crystal may be unstable against one.", "The hull is built from a list of measured and predicted phases of these elements, in the same method. Most of those were relaxed by a learned potential and then loosely by DFT, which in a few left the potential's cell as it was.", "In our tests the cohesive energies of 22 transition metals missed by 0.4 eV per atom on average, and a compound carries its elements' errors in proportion.", "A label such as O1 counts that element's sites, in the structure's order.", "Our list of phases has no other structure of this formula, so none was compared.", "r²SCAN puts Cu's and Ag's filled d levels too high, so such a compound's gap is typically 0.8 to 1.5 eV too narrow, and can close."], "values": {"formation_energy_eV_per_atom": -1.545, "energy_above_hull_meV_per_atom": 0, "cohesive_energy_eV_per_atom": 4.59, "band_gap_eV": 1.56, "gap_is_direct": false, "least_direct_gap_eV": 1.65, "density_g_per_cm3": 4.95, "volume_Å3_per_atom": 13.86, "magnetic_order": "none", "dimensions_of_bonding": 3, "is_polar": false, "nearest_neighbours_Å": {"P–O": 1.5, "Pd–O": 2.02, "Ag–O": 2.31}, "neighbours": {"Ag": "6 O (4 at 2.31 to 2.48 and 2 at 2.95 to 3.01 Å) and 2 Ag at 2.90 Å [1 more O at 3.30 Å]", "Pd": "4 O at 2.02 Å [PdO₄ square, angles 85 to 95°]", "P": "4 O (1 at 1.50, 2 at 1.54 and 1 at 1.61 Å)", "O1": "2 P at 1.61 Å (126° apart)", "O2": "1 P at 1.54 Å, 1 Pd at 2.02 Å (P–O–Pd 128°) and 1 Ag at 2.34 Å", "O3": "1 P at 1.54 Å, 1 Pd at 2.02 Å (P–O–Pd 128°) and 2 Ag at 2.48 and 2.95 Å", "O4": "1 P at 1.50 Å and 3 Ag (1 at 2.31, 1 at 2.40 and 1 at 3.01 Å)"}, "shortest_distances_of_other_pairs_Å": {"Ag–P": 3.3, "Ag–Pd": 3.62}, "lowest_mixture_of_other_formulas": [{"formula": "AgPO3", "space_group": "P2_1/c", "share_of_atoms": 0.833, "formation_energy_eV_per_atom": -1.708, "structure_is_from": "the Materials Project"}, {"formula": "PdO", "space_group": "P4_2/mmc", "share_of_atoms": 0.167, "formation_energy_eV_per_atom": -0.586, "structure_is_from": "the Materials Project"}], "energy_above_that_mixture_meV_per_atom": -24}, "measured": ["Measured at an unlisted temperature: a = 15.739 Å, b = 5.718 Å, c = 8.187 Å and β = 116.75° (Panagiotidis and Glaum, Acta Crystallographica E, 2008; COD 2220098). The relaxed volume is 1.1% larger. In the measured cell, the relaxed fractional coordinates put the farthest atom 0.40 Å from its measured place.", "Measured: volume 13.71 Å³/atom (293 K, diffraction)."], "structure": {"cell": {"a": 16.272, "b": 5.554, "c": 8.56, "beta": 120.67}, "sites": [["Ag", "8f", 0.2435, 0.2056, 0.291], ["Pd", "4a", 0, 0, 0], ["P", "8f", 0.1023, 0.3429, 0.849], ["O", "4e", 0, 0.5245, 0.25], ["O", "8f", 0.1061, 0.1908, 0.003], ["O", "8f", 0.1068, 0.1918, 0.7028], ["O", "8f", 0.1792, 0.4692, 0.424]], "relaxed_in": "r²SCAN", "before_relaxation": {"source": "a measured one from the Crystallography Open Database", "space_group": "C2/c", "cell": {"a": 15.739, "b": 5.718, "c": 8.187, "beta": 116.75}, "sites": [["Ag", "8f", 0.2343, 0.1411, 0.294], ["Pd", "4a", 0, 0, 0], ["P", "8f", 0.1012, 0.3445, 0.8422], ["O", "4e", 0, 0.5256, 0.25], ["O", "8f", 0.1031, 0.2047, 0.0045], ["O", "8f", 0.1051, 0.1859, 0.6943], ["O", "8f", 0.18, 0.4774, 0.4041]]}}, "notes_on_the_results": {"notes": ["Through its 6 O, Ag shares edges with 3 Ag, 1 Pd and 1 P, and corners with 2 Ag (Ag–O–Ag 131°), 1 Pd and 4 P. Through its 4 O, Pd shares edges with 2 Ag, and corners with 2 Ag and 4 P. Through its 4 O, P shares an edge with 1 Ag, and corners with 4 Ag, 2 Pd and 1 P (P–O–P 126°).", "The formation energy is relative to fcc Ag, fcc Pd (ferromagnetic in r²SCAN, unlike the real metal; the moments lower that metal by about 10 meV per Pd atom), black P (measured enthalpies usually start from red P or else from white P, which lies higher) and O₂ molecules.", "No moments survive from a start with parallel spins.", "The band gap is indirect, from Γ to a point near k = (1, 0.42, 0). The least direct gap lies at Γ. Here k is in the reciprocal axes of the conventional cell."]}, "run_times": {"relaxation_and_ground_state": ["r²SCAN single point, 2 runs (24 atoms): 12 s (36 k-points, spin-polarised) and 12 s (120 k-points) on 16 vCPUs (AMD EPYC).", "r²SCAN relaxation (24 atoms, 36 k-points, 11 steps): 14 s on 16 vCPUs (AMD EPYC).", "r²SCAN single point with band energies (24 atoms, 36 k-points, bands at 85 k-points): 16 s on 16 vCPUs (AMD EPYC).", "r²SCAN single point with band energies (24 atoms, 36 k-points, bands at 14 k-points): 20 s on 4 vCPUs (AMD EPYC).", "Together these used 16 vCPU-minutes."]}}